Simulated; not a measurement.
{"material": "amorphous Ti₀.₈Si₀.₂O₁.₇₁N₀.₁₉ on GaN", "family": "amorphous insulators on GaN and silicon carbide", "design": {"channel": "GaN", "host": "Ti", "guest": "Si", "share": 0.2, "nitrogen": 0.1}, "what": "one periodic stack of amorphous Ti₀.₈Si₀.₂O₁.₇₁N₀.₁₉ and GaN(0001), with two interfaces", "formula": "Ga120Ti31H18N128O75Si8", "method": "Quenched from the melt with the learned potential PET-MAD, and partly relaxed in r²SCAN with the channel's inner planes held. The barriers use this stack's line-up, HSE06 edges for the channel, and dielectric-dependent PBE0 edges for the vibrating glass. The channel is two mirrored halves, whose backs are capped with hydrogen and face each other across a gap.", "check_against_measurements": {"summary": "Barriers for holes were compared with 18 photoemission values from three groups, mostly of simple oxides on GaN. A change of insulator within one group's values was 0.63 eV off, against 1.03 eV for predicting no change, but among the metal oxides alone it was hardly better than predicting no change. Barriers for electrons failed the same check (1.6 eV off, no better than no change), and oxynitrides, the interface's own dipole and the other properties are unchecked.", "properties": {"barrier for holes": {"bar": "missed, with an error in a change of 0.63 eV, where 0.5 was allowed and predicting no change gives 1.03", "least_change_taken_as_resolved": "0.65 eV"}}, "failed": {"barrier for electrons": "an error in a change of 1.63 eV, against a bar of 0.50 and 1.60 for predicting no change"}}, "caveats": ["The hybrid's gaps of these glasses can miss those of real films by about 2 eV either way. Silica's is 9.9 eV against a measured 8.9 (Afanas'ev and Stesmans, 2000), and MgO's barriers on GaN are 2.3 eV for holes and 0.1 for electrons, against a measured 1.2 and 2.8 (Supardan and colleagues, 2019)."], "caution": "Some of these results are doubtful; see the notes after them.", "against_photoemission": "This very pair wasn't compared. In the check's TiO₂ on GaN, the insulator's conduction edge over the channel's valence edge is 0.53 eV above one group's measured value, and the barrier for holes is 0.34 eV above one group's measured value. Nitrogen moves the valence edge, and this design may miss by another amount.", "quench_ps": 13.8, "barriers_ev": {"electrons": 0.604, "holes": 0.904}, "r2scan_gap_at_one_k_point_ev": 2.258, "largest_force_left_ev_angstrom": 0.183, "structure_from_learned_potential": {"lattice_angstrom": [[9.567, 5.524, 0.0], [-9.567, 5.524, 0.0], [0.0, 0.0, 47.699]], "sites_fractional": [["Ga", 0.9985, 0.5062, 0.5875], ["Ga", 0.167, 0.8433, 0.5876], ["Ga", 0.9955, 0.9952, 0.5873], ["Ga", 0.1563, 0.3292, 0.5874], ["Ga", 0.3254, 0.6615, 0.5891], ["Ga", 0.3361, 0.1859, 0.5866], ["Ga", 0.4916, 0.4993, 0.5894], ["Ga", 0.6492, 0.8121, 0.5877], ["Ga", 0.4935, 0.0012, 0.5883], ["Ga", 0.668, 0.3397, 0.5879], ["Ga", 0.8307, 0.6675, 0.5864], ["Ga", 0.8261, 0.1649, 0.5858], ["N", 0.1678, 0.6751, 0.5749], ["N", 0.3332, 0.0124, 0.5749], ["N", 0.1597, 0.1648, 0.5739], ["N", 0.3242, 0.496, 0.5749], ["N", 0.4925, 0.8317, 0.5758], ["N", 0.5064, 0.3418, 0.5732], ["N", 0.6626, 0.659, 0.5728], ["N", 0.8218, 0.9898, 0.576], ["N", 0.6602, 0.1675, 0.5752], ["N", 0.8336, 0.5032, 0.574], ["N", 0.9978, 0.833, 0.5737], ["N", 0.9945, 0.3358, 0.5743], ["Ga", 0.1673, 0.668, 0.534], ["Ga", 0.3334, 0.0019, 0.5338], ["Ga", 0.166, 0.1664, 0.5333], ["Ga", 0.3329, 0.4997, 0.534], ["Ga", 0.4988, 0.8329, 0.5342], ["Ga", 0.5015, 0.3351, 0.5332], ["Ga", 0.666, 0.6652, 0.5329], ["Ga", 0.8317, 0.9977, 0.5341], ["Ga", 0.6651, 0.167, 0.5338], ["Ga", 0.8333, 0.5004, 0.5335], ["Ga", 0.9999, 0.8332, 0.5332], ["Ga", 0.0002, 0.3344, 0.5335], ["N", 0.0, 0.5, 0.5203], ["N", 0.1667, 0.8333, 0.5203], ["N", 0.0, 0.0, 0.5203], ["N", 0.1667, 0.3333, 0.5203], ["N", 0.3333, 0.6667, 0.5203], ["N", 0.3333, 0.1667, 0.5203], ["N", 0.5, 0.5, 0.5203], ["N", 0.6667, 0.8333, 0.5203], ["N", 0.5, 0.0, 0.5203], ["N", 0.6667, 0.3333, 0.5203], ["N", 0.8333, 0.6667, 0.5203], ["N", 0.8333, 0.1667, 0.5203], ["Ga", 0.0, 0.5, 0.4793], ["Ga", 0.1667, 0.8333, 0.4793], ["Ga", 0.0, 0.0, 0.4793], ["Ga", 0.1667, 0.3333, 0.4793], ["Ga", 0.3333, 0.6667, 0.4793], ["Ga", 0.3333, 0.1667, 0.4793], ["Ga", 0.5, 0.5, 0.4793], ["Ga", 0.6667, 0.8333, 0.4793], ["Ga", 0.5, 0.0, 0.4793], ["Ga", 0.6667, 0.3333, 0.4793], ["Ga", 0.8333, 0.6667, 0.4793], ["Ga", 0.8333, 0.1667, 0.4793], ["N", 0.1667, 0.6667, 0.4659], ["N", 0.3333, 1.0, 0.4659], ["N", 0.1667, 0.1667, 0.4659], ["N", 0.3333, 0.5, 0.4659], ["N", 0.5, 0.8333, 0.4659], ["N", 0.5, 0.3333, 0.4659], ["N", 0.6667, 0.6667, 0.4659], ["N", 0.8333, 1.0, 0.4659], ["N", 0.6667, 0.1667, 0.4659], ["N", 0.8333, 0.5, 0.4659], ["N", 0.0, 0.8333, 0.4659], ["N", 1.0, 0.3333, 0.4659], ["Ga", 0.1667, 0.6667, 0.4249], ["Ga", 0.3333, 1.0, 0.4249], ["Ga", 0.1667, 0.1667, 0.4249], ["Ga", 0.3333, 0.5, 0.4249], ["Ga", 0.5, 0.8333, 0.4249], ["Ga", 0.5, 0.3333, 0.4249], ["Ga", 0.6667, 0.6667, 0.4249], ["Ga", 0.8333, 1.0, 0.4249], ["Ga", 0.6667, 0.1667, 0.4249], ["Ga", 0.8333, 0.5, 0.4249], ["Ga", 0.0, 0.8333, 0.4249], ["Ga", 1.0, 0.3333, 0.4249], ["N", 0.0, 0.5, 0.4115], ["N", 0.1667, 0.8333, 0.4115], ["N", 0.0, 0.0, 0.4115], ["N", 0.1667, 0.3333, 0.4115], ["N", 0.3333, 0.6667, 0.4115], ["N", 0.3333, 0.1667, 0.4115], ["N", 0.5, 0.5, 0.4115], ["N", 0.6667, 0.8333, 0.4115], ["N", 0.5, 0.0, 0.4115], ["N", 0.6667, 0.3333, 0.4115], ["N", 0.8333, 0.6667, 0.4115], ["N", 0.8333, 0.1667, 0.4115], ["Ga", 0.0, 0.5, 0.3704], ["Ga", 0.1667, 0.8333, 0.3704], ["Ga", 0.0, 0.0, 0.3704], ["Ga", 0.1667, 0.3333, 0.3704], ["Ga", 0.3333, 0.6667, 0.3704], ["Ga", 0.3333, 0.1667, 0.3704], ["Ga", 0.5, 0.5, 0.3704], ["Ga", 0.6667, 0.8333, 0.3704], ["Ga", 0.5, 0.0, 0.3704], ["Ga", 0.6667, 0.3333, 0.3704], ["Ga", 0.8333, 0.6667, 0.3704], ["Ga", 0.8333, 0.1667, 0.3704], ["N", 0.1667, 0.6667, 0.357], ["N", 0.3333, 1.0, 0.357], ["N", 0.1667, 0.1667, 0.357], ["N", 0.3333, 0.5, 0.357], ["N", 0.5, 0.8333, 0.357], ["N", 0.5, 0.3333, 0.357], ["N", 0.6667, 0.6667, 0.357], ["N", 0.8333, 1.0, 0.357], ["N", 0.6667, 0.1667, 0.357], ["N", 0.8333, 0.5, 0.357], ["N", 0.0, 0.8333, 0.357], ["N", 1.0, 0.3333, 0.357], ["H", 0.3333, 1.0, 0.3356], ["H", 0.1667, 0.1667, 0.3356], ["H", 0.3333, 0.5, 0.3356], ["H", 0.5, 0.8333, 0.3356], ["H", 0.6667, 0.6667, 0.3356], ["H", 0.6667, 0.1667, 0.3356], ["H", 0.8333, 0.5, 0.3356], ["H", 0.0, 0.8333, 0.3356], ["H", 1.0, 0.3333, 0.3356], ["Ga", 0.9974, 0.5047, 0.998], ["Ga", 0.1635, 0.8324, 1.0], ["Ga", 0.9977, 0.0033, 0.9979], ["Ga", 0.1632, 0.3339, 0.0007], ["Ga", 0.3291, 0.6661, 0.0007], ["Ga", 0.3295, 0.166, 1.0], ["Ga", 0.4954, 0.4947, 0.0015], ["Ga", 0.6631, 0.8279, 0.0001], ["Ga", 0.4994, 0.0003, 0.0028], ["Ga", 0.663, 0.3316, 0.0003], ["Ga", 0.8289, 0.6648, 0.9986], ["Ga", 0.832, 0.1668, 0.0028], ["N", 0.1622, 0.6656, 0.0141], ["N", 0.3308, 0.9996, 0.0144], ["N", 0.1636, 0.1662, 0.0136], ["N", 0.3308, 0.4995, 0.0134], ["N", 0.4981, 0.8315, 0.0134], ["N", 0.4973, 0.33, 0.0141], ["N", 0.6636, 0.662, 0.0141], ["N", 0.8288, 0.9967, 0.0134], ["N", 0.6664, 0.1679, 0.0146], ["N", 0.8299, 0.4997, 0.0128], ["N", 0.9948, 0.8342, 0.0116], ["N", 0.9963, 0.3381, 0.0137], ["Ga", 0.1655, 0.6662, 0.0544], ["Ga", 0.3325, 1.0, 0.0547], ["Ga", 0.1662, 0.1662, 0.0542], ["Ga", 0.333, 0.4998, 0.0545], ["Ga", 0.4999, 0.8326, 0.0545], ["Ga", 0.4997, 0.3325, 0.0547], ["Ga", 0.6669, 0.6659, 0.0545], ["Ga", 0.8332, 0.9989, 0.0543], ["Ga", 0.6669, 0.1674, 0.0552], ["Ga", 0.8336, 0.5003, 0.0538], ["Ga", 0.9991, 0.8336, 0.0534], ["Ga", 0.0001, 0.3353, 0.0544], ["N", 0.0, 0.5, 0.0679], ["N", 0.1667, 0.8333, 0.0679], ["N", 0.0, 0.0, 0.0679], ["N", 0.1667, 0.3333, 0.0679], ["N", 0.3333, 0.6667, 0.0679], ["N", 0.3333, 0.1667, 0.0679], ["N", 0.5, 0.5, 0.0679], ["N", 0.6667, 0.8333, 0.0679], ["N", 0.5, 0.0, 0.0679], ["N", 0.6667, 0.3333, 0.0679], ["N", 0.8333, 0.6667, 0.0679], ["N", 0.8333, 0.1667, 0.0679], ["Ga", 0.0, 0.5, 0.1089], ["Ga", 0.1667, 0.8333, 0.1089], ["Ga", 0.0, 0.0, 0.1089], ["Ga", 0.1667, 0.3333, 0.1089], ["Ga", 0.3333, 0.6667, 0.1089], ["Ga", 0.3333, 0.1667, 0.1089], ["Ga", 0.5, 0.5, 0.1089], ["Ga", 0.6667, 0.8333, 0.1089], ["Ga", 0.5, 0.0, 0.1089], ["Ga", 0.6667, 0.3333, 0.1089], ["Ga", 0.8333, 0.6667, 0.1089], ["Ga", 0.8333, 0.1667, 0.1089], ["N", 0.1667, 0.6667, 0.1223], ["N", 0.3333, 1.0, 0.1223], ["N", 0.1667, 0.1667, 0.1223], ["N", 0.3333, 0.5, 0.1223], ["N", 0.5, 0.8333, 0.1223], ["N", 0.5, 0.3333, 0.1223], ["N", 0.6667, 0.6667, 0.1223], ["N", 0.8333, 1.0, 0.1223], ["N", 0.6667, 0.1667, 0.1223], ["N", 0.8333, 0.5, 0.1223], ["N", 0.0, 0.8333, 0.1223], ["N", 1.0, 0.3333, 0.1223], ["Ga", 0.1667, 0.6667, 0.1633], ["Ga", 0.3333, 1.0, 0.1633], ["Ga", 0.1667, 0.1667, 0.1633], ["Ga", 0.3333, 0.5, 0.1633], ["Ga", 0.5, 0.8333, 0.1633], ["Ga", 0.5, 0.3333, 0.1633], ["Ga", 0.6667, 0.6667, 0.1633], ["Ga", 0.8333, 1.0, 0.1633], ["Ga", 0.6667, 0.1667, 0.1633], ["Ga", 0.8333, 0.5, 0.1633], ["Ga", 0.0, 0.8333, 0.1633], ["Ga", 1.0, 0.3333, 0.1633], ["N", 0.0, 0.5, 0.1768], ["N", 0.1667, 0.8333, 0.1768], ["N", 0.0, 0.0, 0.1768], ["N", 0.1667, 0.3333, 0.1768], ["N", 0.3333, 0.6667, 0.1768], ["N", 0.3333, 0.1667, 0.1768], ["N", 0.5, 0.5, 0.1768], ["N", 0.6667, 0.8333, 0.1768], ["N", 0.5, 0.0, 0.1768], ["N", 0.6667, 0.3333, 0.1768], ["N", 0.8333, 0.6667, 0.1768], ["N", 0.8333, 0.1667, 0.1768], ["Ga", 0.0, 0.5, 0.2178], ["Ga", 0.1667, 0.8333, 0.2178], ["Ga", 0.0, 0.0, 0.2178], ["Ga", 0.1667, 0.3333, 0.2178], ["Ga", 0.3333, 0.6667, 0.2178], ["Ga", 0.3333, 0.1667, 0.2178], ["Ga", 0.5, 0.5, 0.2178], ["Ga", 0.6667, 0.8333, 0.2178], ["Ga", 0.5, 0.0, 0.2178], ["Ga", 0.6667, 0.3333, 0.2178], ["Ga", 0.8333, 0.6667, 0.2178], ["Ga", 0.8333, 0.1667, 0.2178], ["N", 0.1667, 0.6667, 0.2312], ["N", 0.3333, 1.0, 0.2312], ["N", 0.1667, 0.1667, 0.2312], ["N", 0.3333, 0.5, 0.2312], ["N", 0.5, 0.8333, 0.2312], ["N", 0.5, 0.3333, 0.2312], ["N", 0.6667, 0.6667, 0.2312], ["N", 0.8333, 1.0, 0.2312], ["N", 0.6667, 0.1667, 0.2312], ["N", 0.8333, 0.5, 0.2312], ["N", 0.0, 0.8333, 0.2312], ["N", 1.0, 0.3333, 0.2312], ["H", 0.3333, 1.0, 0.2526], ["H", 0.1667, 0.1667, 0.2526], ["H", 0.3333, 0.5, 0.2526], ["H", 0.5, 0.8333, 0.2526], ["H", 0.6667, 0.6667, 0.2526], ["H", 0.6667, 0.1667, 0.2526], ["H", 0.8333, 0.5, 0.2526], ["H", 0.0, 0.8333, 0.2526], ["H", 1.0, 0.3333, 0.2526], ["O", 0.6175, 0.4191, 0.8059], ["O", 0.286, 0.9441, 0.773], ["Ti", 0.2628, 0.4241, 0.7244], ["Ti", 0.9465, 0.3331, 0.698], ["O", 0.1217, 0.3196, 0.9637], ["O", 0.2769, 0.9882, 0.6765], ["O", 0.9408, 0.1949, 0.6767], ["O", 0.6517, 0.0427, 0.914], ["O", 0.4565, 0.9745, 0.6261], ["Ti", 0.1684, 0.5046, 0.8501], ["O", 0.5636, 0.9398, 0.7425], ["O", 0.619, 0.7023, 0.6731], ["O", 0.2911, 0.5861, 0.7098], ["O", 0.7537, 0.5569, 0.6706], ["O", 0.4004, 0.2129, 0.835], ["Ti", 0.54, 0.1765, 0.8441], ["O", 0.798, 0.6382, 0.9593], ["O", 0.2474, 0.8064, 0.727], ["Ti", 0.136, 0.7951, 0.7579], ["O", 0.3638, 0.6949, 0.7902], ["Ti", 0.1898, 0.6842, 0.9415], ["N", 0.5648, 0.1776, 0.7665], ["Ti", 0.9925, 0.3761, 0.9043], ["O", 0.324, 0.4856, 0.7587], ["O", 0.4828, 0.144, 0.9184], ["O", 0.8198, 0.7126, 0.6234], ["Ti", 0.6518, 0.9024, 0.6786], ["O", 0.7865, 0.6882, 0.7245], ["O", 0.8284, 0.6471, 0.7874], ["O", 0.7741, 0.9298, 0.6496], ["O", 0.6514, 0.168, 0.8175], ["O", 0.4157, 0.5006, 0.8099], ["O", 0.4661, 0.0108, 0.8624], ["Ti", 0.3906, 0.9161, 0.6598], ["O", 0.6678, 0.394, 0.7266], ["Ti", 0.4339, 0.3454, 0.8082], ["O", 0.011, 0.0123, 0.6262], ["Ti", 0.7494, 0.0341, 0.7419], ["Ti", 0.8196, 0.5038, 0.936], ["O", 0.6439, 0.4699, 0.9208], ["Ti", 0.4677, 0.3075, 0.936], ["O", 0.1083, 0.6616, 0.7843], ["Ti", 0.2829, 0.1473, 0.6985], ["O", 0.3426, 0.4496, 0.6619], ["O", 0.3123, 0.4972, 0.867], ["O", 0.0035, 0.8373, 0.7494], ["Si", 0.4268, 0.5927, 0.7826], ["N", 0.7874, 0.9509, 0.7072], ["Si", 0.7876, 0.5071, 0.8053], ["O", 0.5759, 0.0403, 0.6795], ["O", 0.9861, 0.0396, 0.9604], ["O", 0.3005, 0.6544, 0.9626], ["Si", 0.208, 0.6331, 0.8045], ["O", 0.3744, 0.3367, 0.9085], ["O", 0.5312, 0.662, 0.617], ["Si", 0.9952, 0.1821, 0.9498], ["Si", 0.2651, 0.3082, 0.6433], ["Si", 0.1311, 0.584, 0.6459], ["N", 0.4508, 0.7888, 0.6689], ["Ti", 0.8136, 0.5439, 0.7093], ["O", 0.8373, 0.1663, 0.9623], ["Ti", 0.4982, 0.2818, 0.7459], ["O", 0.3308, 0.8608, 0.9178], ["O", 0.0724, 0.3313, 0.7227], ["N", 0.1893, 0.8401, 0.9612], ["O", 0.0048, 0.5454, 0.625], ["O", 0.657, 0.3072, 0.8691], ["Si", 0.7142, 0.2262, 0.7863], ["Ti", 0.4532, 0.4986, 0.8871], ["Ti", 0.9379, 0.1262, 0.6428], ["N", 0.3429, 0.1654, 0.9606], ["O", 0.996, 0.2196, 0.917], ["Ti", 0.3444, 0.001, 0.9486], ["O", 0.8394, 0.5426, 0.8377], ["Ti", 0.4816, 0.9962, 0.8993], ["O", 0.8184, 0.3301, 0.9211], ["O", 0.8329, 0.9205, 0.7562], ["O", 0.17, 0.8923, 0.6248], ["Ti", 0.7723, 0.734, 0.7623], ["O", 0.1883, 0.7283, 0.6653], ["N", 0.4343, 0.1254, 0.7208], ["O", 0.0839, 0.4762, 0.6723], ["O", 0.1251, 0.2953, 0.6268], ["O", 0.7932, 0.149, 0.7733], ["N", 0.2087, 0.1646, 0.663], ["O", 0.6448, 0.7762, 0.9631], ["O", 0.3692, 0.3201, 0.6175], ["Ti", 0.1696, 0.6513, 0.7029], ["O", 0.2172, 0.6821, 0.8375], ["Ti", 0.7914, 0.7509, 0.6569], ["O", 0.8204, 0.3962, 0.789], ["Ti", 0.4373, 0.0036, 0.7497], ["O", 0.7747, 0.1997, 0.7181], ["O", 0.3594, 0.3224, 0.7167], ["Ti", 0.6176, 0.1999, 0.699], ["O", 0.1332, 0.5457, 0.9124], ["O", 0.9931, 0.5473, 0.9593], ["O", 0.6826, 0.3822, 0.6253], ["O", 0.2715, 0.6113, 0.628], ["O", 0.1111, 0.0566, 0.7154], ["Si", 0.6886, 0.3946, 0.658], ["Ti", 0.1234, 0.9669, 0.6527], ["O", 0.9589, 0.8523, 0.6775], ["Ti", 0.6884, 0.1684, 0.9417], ["O", 0.535, 0.6424, 0.9115], ["Ti", 0.9332, 0.9118, 0.7183], ["O", 0.8353, 0.1756, 0.6239], ["O", 0.603, 0.527, 0.8656], ["O", 0.3794, 0.2771, 0.7738], ["O", 0.7873, 0.354, 0.6781], ["O", 0.5187, 0.0301, 0.964], ["O", 0.5877, 0.6701, 0.7709], ["O", 0.9999, 0.3841, 0.8668], ["N", 0.9832, 0.5566, 0.7157], ["O", 0.4934, 0.4724, 0.9623], ["Ti", 0.4469, 0.6364, 0.652], ["O", 0.5426, 0.28, 0.6732], ["Ti", 0.6244, 0.6316, 0.9432], ["Ti", 0.747, 0.4949, 0.8718], ["O", 0.8838, 0.5744, 0.901], ["O", 0.1466, 0.4663, 0.8126], ["O", 0.6691, 0.3231, 0.9608]]}, "structure_after_r2scan": {"lattice_angstrom": [[9.567, 5.524, 0.0], [-9.567, 5.524, 0.0], [0.0, 0.0, 47.699]], "sites_fractional": [["Ga", 0.0035, 0.5073, 0.5884], ["Ga", 0.1719, 0.844, 0.5878], ["Ga", 0.002, 0.9968, 0.5879], ["Ga", 0.1619, 0.3303, 0.5879], ["Ga", 0.3305, 0.6629, 0.5894], ["Ga", 0.3421, 0.1869, 0.5867], ["Ga", 0.4968, 0.5, 0.5894], ["Ga", 0.6541, 0.8135, 0.5881], ["Ga", 0.4988, 0.002, 0.5886], ["Ga", 0.6744, 0.341, 0.5888], ["Ga", 0.835, 0.669, 0.5868], ["Ga", 0.8316, 0.1654, 0.5869], ["N", 0.1718, 0.6753, 0.5751], ["N", 0.3385, 0.0132, 0.575], ["N", 0.1654, 0.1667, 0.574], ["N", 0.3294, 0.4974, 0.5751], ["N", 0.4967, 0.8323, 0.5758], ["N", 0.5135, 0.3429, 0.5733], ["N", 0.6673, 0.6603, 0.5728], ["N", 0.8274, 0.991, 0.5764], ["N", 0.6663, 0.1689, 0.5756], ["N", 0.839, 0.5048, 0.5745], ["N", 0.0024, 0.8342, 0.574], ["N", 0.9994, 0.3368, 0.5749], ["Ga", 0.1677, 0.668, 0.5342], ["Ga", 0.3342, 0.0021, 0.534], ["Ga", 0.1665, 0.1667, 0.5335], ["Ga", 0.3332, 0.4997, 0.5341], ["Ga", 0.4992, 0.833, 0.5343], ["Ga", 0.5026, 0.3354, 0.5333], ["Ga", 0.6665, 0.6653, 0.533], ["Ga", 0.8322, 0.9978, 0.5345], ["Ga", 0.666, 0.1673, 0.5342], ["Ga", 0.8339, 0.5006, 0.5338], ["Ga", 0.0003, 0.8334, 0.5335], ["Ga", 0.0006, 0.3346, 0.5339], ["N", 0.0, 0.5, 0.5203], ["N", 0.1667, 0.8333, 0.5203], ["N", 0.0, 0.0, 0.5203], ["N", 0.1667, 0.3333, 0.5203], ["N", 0.3333, 0.6667, 0.5203], ["N", 0.3333, 0.1667, 0.5203], ["N", 0.5, 0.5, 0.5203], ["N", 0.6667, 0.8333, 0.5203], ["N", 0.5, 0.0, 0.5203], ["N", 0.6667, 0.3333, 0.5203], ["N", 0.8333, 0.6667, 0.5203], ["N", 0.8333, 0.1667, 0.5203], ["Ga", 0.0, 0.5, 0.4793], ["Ga", 0.1667, 0.8333, 0.4793], ["Ga", 0.0, 0.0, 0.4793], ["Ga", 0.1667, 0.3333, 0.4793], ["Ga", 0.3333, 0.6667, 0.4793], ["Ga", 0.3333, 0.1667, 0.4793], ["Ga", 0.5, 0.5, 0.4793], ["Ga", 0.6667, 0.8333, 0.4793], ["Ga", 0.5, 0.0, 0.4793], ["Ga", 0.6667, 0.3333, 0.4793], ["Ga", 0.8333, 0.6667, 0.4793], ["Ga", 0.8333, 0.1667, 0.4793], ["N", 0.1667, 0.6667, 0.4659], ["N", 0.3333, 1.0, 0.4659], ["N", 0.1667, 0.1667, 0.4659], ["N", 0.3333, 0.5, 0.4659], ["N", 0.5, 0.8333, 0.4659], ["N", 0.5, 0.3333, 0.4659], ["N", 0.6667, 0.6667, 0.4659], ["N", 0.8333, 1.0, 0.4659], ["N", 0.6667, 0.1667, 0.4659], ["N", 0.8333, 0.5, 0.4659], ["N", 0.0, 0.8333, 0.4659], ["N", 1.0, 0.3333, 0.4659], ["Ga", 0.1667, 0.6667, 0.4249], ["Ga", 0.3333, 1.0, 0.4249], ["Ga", 0.1667, 0.1667, 0.4249], ["Ga", 0.3333, 0.5, 0.4249], ["Ga", 0.5, 0.8333, 0.4249], ["Ga", 0.5, 0.3333, 0.4249], ["Ga", 0.6667, 0.6667, 0.4249], ["Ga", 0.8333, 1.0, 0.4249], ["Ga", 0.6667, 0.1667, 0.4249], ["Ga", 0.8333, 0.5, 0.4249], ["Ga", 0.0, 0.8333, 0.4249], ["Ga", 1.0, 0.3333, 0.4249], ["N", 0.0, 0.5, 0.4115], ["N", 0.1667, 0.8333, 0.4115], ["N", 0.0, 0.0, 0.4115], ["N", 0.1667, 0.3333, 0.4115], ["N", 0.3333, 0.6667, 0.4115], ["N", 0.3333, 0.1667, 0.4115], ["N", 0.5, 0.5, 0.4115], ["N", 0.6667, 0.8333, 0.4115], ["N", 0.5, 0.0, 0.4115], ["N", 0.6667, 0.3333, 0.4115], ["N", 0.8333, 0.6667, 0.4115], ["N", 0.8333, 0.1667, 0.4115], ["Ga", 0.0, 0.5, 0.3704], ["Ga", 0.1667, 0.8333, 0.3704], ["Ga", 0.0, 0.0, 0.3704], ["Ga", 0.1667, 0.3333, 0.3704], ["Ga", 0.3333, 0.6667, 0.3704], ["Ga", 0.3333, 0.1667, 0.3704], ["Ga", 0.5, 0.5, 0.3704], ["Ga", 0.6667, 0.8333, 0.3704], ["Ga", 0.5, 0.0, 0.3704], ["Ga", 0.6667, 0.3333, 0.3704], ["Ga", 0.8333, 0.6667, 0.3704], ["Ga", 0.8333, 0.1667, 0.3704], ["N", 0.1667, 0.6667, 0.357], ["N", 0.3333, 1.0, 0.357], ["N", 0.1667, 0.1667, 0.357], ["N", 0.3333, 0.5, 0.357], ["N", 0.5, 0.8333, 0.357], ["N", 0.5, 0.3333, 0.357], ["N", 0.6667, 0.6667, 0.357], ["N", 0.8333, 1.0, 0.357], ["N", 0.6667, 0.1667, 0.357], ["N", 0.8333, 0.5, 0.357], ["N", 0.0, 0.8333, 0.357], ["N", 1.0, 0.3333, 0.357], ["H", 0.3333, 1.0, 0.3356], ["H", 0.1667, 0.1667, 0.3356], ["H", 0.3333, 0.5, 0.3356], ["H", 0.5, 0.8333, 0.3356], ["H", 0.6667, 0.6667, 0.3356], ["H", 0.6667, 0.1667, 0.3356], ["H", 0.8333, 0.5, 0.3356], ["H", 0.0, 0.8333, 0.3356], ["H", 1.0, 0.3333, 0.3356], ["Ga", 0.9988, 0.5039, 0.9981], ["Ga", 0.1654, 0.8314, 0.9999], ["Ga", 0.9985, 0.0023, 0.9979], ["Ga", 0.1635, 0.3324, 0.0006], ["Ga", 0.3301, 0.6644, 0.0008], ["Ga", 0.3311, 0.1646, 0.9999], ["Ga", 0.4969, 0.4936, 0.0013], ["Ga", 0.6641, 0.8267, 0.9999], ["Ga", 0.5012, 0.9993, 0.003], ["Ga", 0.6644, 0.3307, 0.0002], ["Ga", 0.8302, 0.6636, 0.9984], ["Ga", 0.8332, 0.1657, 0.0026], ["N", 0.1636, 0.6645, 0.0141], ["N", 0.3325, 0.9985, 0.0144], ["N", 0.1651, 0.1652, 0.0134], ["N", 0.332, 0.4977, 0.0133], ["N", 0.4992, 0.83, 0.0135], ["N", 0.4989, 0.3292, 0.0141], ["N", 0.665, 0.6609, 0.0139], ["N", 0.8296, 0.9957, 0.0134], ["N", 0.6681, 0.1675, 0.0145], ["N", 0.8312, 0.4989, 0.0127], ["N", 0.9963, 0.8333, 0.0114], ["N", 0.9974, 0.3371, 0.0137], ["Ga", 0.1657, 0.6661, 0.0544], ["Ga", 0.3326, 0.9999, 0.0547], ["Ga", 0.1664, 0.1661, 0.0541], ["Ga", 0.3331, 0.4995, 0.0544], ["Ga", 0.5001, 0.8325, 0.0545], ["Ga", 0.4999, 0.3325, 0.0546], ["Ga", 0.6671, 0.6658, 0.0544], ["Ga", 0.8331, 0.9988, 0.0543], ["Ga", 0.6672, 0.1676, 0.0551], ["Ga", 0.8336, 0.5003, 0.0538], ["Ga", 0.9992, 0.8335, 0.0534], ["Ga", 0.0001, 0.3352, 0.0544], ["N", 0.0, 0.5, 0.0679], ["N", 0.1667, 0.8333, 0.0679], ["N", 0.0, 0.0, 0.0679], ["N", 0.1667, 0.3333, 0.0679], ["N", 0.3333, 0.6667, 0.0679], ["N", 0.3333, 0.1667, 0.0679], ["N", 0.5, 0.5, 0.0679], ["N", 0.6667, 0.8333, 0.0679], ["N", 0.5, 0.0, 0.0679], ["N", 0.6667, 0.3333, 0.0679], ["N", 0.8333, 0.6667, 0.0679], ["N", 0.8333, 0.1667, 0.0679], ["Ga", 0.0, 0.5, 0.1089], ["Ga", 0.1667, 0.8333, 0.1089], ["Ga", 0.0, 0.0, 0.1089], ["Ga", 0.1667, 0.3333, 0.1089], ["Ga", 0.3333, 0.6667, 0.1089], ["Ga", 0.3333, 0.1667, 0.1089], ["Ga", 0.5, 0.5, 0.1089], ["Ga", 0.6667, 0.8333, 0.1089], ["Ga", 0.5, 0.0, 0.1089], ["Ga", 0.6667, 0.3333, 0.1089], ["Ga", 0.8333, 0.6667, 0.1089], ["Ga", 0.8333, 0.1667, 0.1089], ["N", 0.1667, 0.6667, 0.1223], ["N", 0.3333, 1.0, 0.1223], ["N", 0.1667, 0.1667, 0.1223], ["N", 0.3333, 0.5, 0.1223], ["N", 0.5, 0.8333, 0.1223], ["N", 0.5, 0.3333, 0.1223], ["N", 0.6667, 0.6667, 0.1223], ["N", 0.8333, 1.0, 0.1223], ["N", 0.6667, 0.1667, 0.1223], ["N", 0.8333, 0.5, 0.1223], ["N", 0.0, 0.8333, 0.1223], ["N", 1.0, 0.3333, 0.1223], ["Ga", 0.1667, 0.6667, 0.1633], ["Ga", 0.3333, 1.0, 0.1633], ["Ga", 0.1667, 0.1667, 0.1633], ["Ga", 0.3333, 0.5, 0.1633], ["Ga", 0.5, 0.8333, 0.1633], ["Ga", 0.5, 0.3333, 0.1633], ["Ga", 0.6667, 0.6667, 0.1633], ["Ga", 0.8333, 1.0, 0.1633], ["Ga", 0.6667, 0.1667, 0.1633], ["Ga", 0.8333, 0.5, 0.1633], ["Ga", 0.0, 0.8333, 0.1633], ["Ga", 1.0, 0.3333, 0.1633], ["N", 0.0, 0.5, 0.1768], ["N", 0.1667, 0.8333, 0.1768], ["N", 0.0, 0.0, 0.1768], ["N", 0.1667, 0.3333, 0.1768], ["N", 0.3333, 0.6667, 0.1768], ["N", 0.3333, 0.1667, 0.1768], ["N", 0.5, 0.5, 0.1768], ["N", 0.6667, 0.8333, 0.1768], ["N", 0.5, 0.0, 0.1768], ["N", 0.6667, 0.3333, 0.1768], ["N", 0.8333, 0.6667, 0.1768], ["N", 0.8333, 0.1667, 0.1768], ["Ga", 0.0, 0.5, 0.2178], ["Ga", 0.1667, 0.8333, 0.2178], ["Ga", 0.0, 0.0, 0.2178], ["Ga", 0.1667, 0.3333, 0.2178], ["Ga", 0.3333, 0.6667, 0.2178], ["Ga", 0.3333, 0.1667, 0.2178], ["Ga", 0.5, 0.5, 0.2178], ["Ga", 0.6667, 0.8333, 0.2178], ["Ga", 0.5, 0.0, 0.2178], ["Ga", 0.6667, 0.3333, 0.2178], ["Ga", 0.8333, 0.6667, 0.2178], ["Ga", 0.8333, 0.1667, 0.2178], ["N", 0.1667, 0.6667, 0.2312], ["N", 0.3333, 1.0, 0.2312], ["N", 0.1667, 0.1667, 0.2312], ["N", 0.3333, 0.5, 0.2312], ["N", 0.5, 0.8333, 0.2312], ["N", 0.5, 0.3333, 0.2312], ["N", 0.6667, 0.6667, 0.2312], ["N", 0.8333, 1.0, 0.2312], ["N", 0.6667, 0.1667, 0.2312], ["N", 0.8333, 0.5, 0.2312], ["N", 0.0, 0.8333, 0.2312], ["N", 1.0, 0.3333, 0.2312], ["H", 0.3333, 1.0, 0.2526], ["H", 0.1667, 0.1667, 0.2526], ["H", 0.3333, 0.5, 0.2526], ["H", 0.5, 0.8333, 0.2526], ["H", 0.6667, 0.6667, 0.2526], ["H", 0.6667, 0.1667, 0.2526], ["H", 0.8333, 0.5, 0.2526], ["H", 0.0, 0.8333, 0.2526], ["H", 1.0, 0.3333, 0.2526], ["O", 0.6396, 0.4153, 0.7902], ["O", 0.3063, 0.929, 0.7718], ["Ti", 0.2882, 0.4317, 0.7268], ["Ti", 0.9729, 0.3293, 0.6989], ["O", 0.1221, 0.3155, 0.9636], ["O", 0.3012, 0.9945, 0.6773], ["O", 0.9739, 0.1984, 0.6775], ["O", 0.6565, 0.0342, 0.9146], ["O", 0.4757, 0.9827, 0.6267], ["Ti", 0.1843, 0.497, 0.8499], ["O", 0.5877, 0.9332, 0.7405], ["O", 0.6338, 0.7026, 0.6735], ["O", 0.3181, 0.5889, 0.7103], ["O", 0.7776, 0.5627, 0.6718], ["O", 0.4559, 0.2238, 0.8327], ["Ti", 0.5748, 0.1677, 0.845], ["O", 0.8024, 0.6365, 0.9591], ["O", 0.2891, 0.8164, 0.7258], ["Ti", 0.1575, 0.7793, 0.7553], ["O", 0.403, 0.6992, 0.7934], ["Ti", 0.1929, 0.6786, 0.9416], ["N", 0.5927, 0.156, 0.7696], ["Ti", 0.9964, 0.3717, 0.9035], ["O", 0.3701, 0.4988, 0.7599], ["O", 0.494, 0.1392, 0.9188], ["O", 0.8272, 0.7114, 0.6241], ["Ti", 0.6694, 0.901, 0.6807], ["O", 0.8063, 0.6853, 0.725], ["O", 0.8742, 0.6435, 0.785], ["O", 0.7893, 0.9307, 0.651], ["O", 0.6955, 0.1627, 0.8203], ["O", 0.458, 0.5028, 0.8108], ["O", 0.4787, 0.0, 0.8626], ["Ti", 0.4188, 0.928, 0.6612], ["O", 0.7042, 0.3913, 0.7291], ["Ti", 0.4613, 0.342, 0.8054], ["O", 0.0255, 0.014, 0.6267], ["Ti", 0.7736, 0.0292, 0.7413], ["Ti", 0.8249, 0.5001, 0.9354], ["O", 0.6521, 0.4688, 0.9207], ["Ti", 0.4793, 0.3061, 0.9369], ["O", 0.1447, 0.6504, 0.7817], ["Ti", 0.3121, 0.1598, 0.6994], ["O", 0.3569, 0.4535, 0.6609], ["O", 0.3263, 0.4901, 0.8677], ["O", 0.0328, 0.8355, 0.7478], ["Si", 0.4696, 0.6021, 0.7845], ["N", 0.8134, 0.9526, 0.7074], ["Si", 0.8063, 0.4935, 0.8004], ["O", 0.6015, 0.0447, 0.6808], ["O", 0.9878, 0.0363, 0.9603], ["O", 0.3026, 0.6484, 0.9627], ["Si", 0.2401, 0.6289, 0.8043], ["O", 0.3854, 0.3285, 0.9086], ["O", 0.5421, 0.6676, 0.6172], ["Si", 0.9949, 0.1781, 0.9497], ["Si", 0.2784, 0.3098, 0.6434], ["Si", 0.1457, 0.5886, 0.6466], ["N", 0.4654, 0.7915, 0.6698], ["Ti", 0.8418, 0.5459, 0.7107], ["O", 0.838, 0.1624, 0.9624], ["Ti", 0.5484, 0.2789, 0.7532], ["O", 0.3353, 0.8537, 0.9182], ["O", 0.0958, 0.3407, 0.7251], ["N", 0.1936, 0.8366, 0.9611], ["O", 0.016, 0.5439, 0.6262], ["O", 0.6787, 0.2959, 0.8716], ["Si", 0.7471, 0.2093, 0.7881], ["Ti", 0.4673, 0.4908, 0.8875], ["Ti", 0.9522, 0.1223, 0.6433], ["N", 0.3499, 0.1617, 0.9606], ["O", 0.9963, 0.2139, 0.9168], ["Ti", 0.3481, 0.9967, 0.9485], ["O", 0.8254, 0.5143, 0.8341], ["Ti", 0.4871, 0.9879, 0.8997], ["O", 0.8232, 0.3258, 0.9219], ["O", 0.8699, 0.9237, 0.7555], ["O", 0.1822, 0.8933, 0.6249], ["Ti", 0.8105, 0.7378, 0.7625], ["O", 0.2033, 0.7339, 0.6654], ["N", 0.4663, 0.1349, 0.7232], ["O", 0.106, 0.4844, 0.6736], ["O", 0.1372, 0.2952, 0.6273], ["O", 0.826, 0.1346, 0.7745], ["N", 0.2326, 0.1674, 0.6629], ["O", 0.6465, 0.7742, 0.9629], ["O", 0.3809, 0.323, 0.6171], ["Ti", 0.1998, 0.6582, 0.7023], ["O", 0.2319, 0.6734, 0.8371], ["Ti", 0.8091, 0.7523, 0.6582], ["O", 0.8483, 0.381, 0.7887], ["Ti", 0.4548, 0.9899, 0.7483], ["O", 0.8015, 0.1996, 0.7186], ["O", 0.3725, 0.3343, 0.7132], ["Ti", 0.6435, 0.2065, 0.7011], ["O", 0.1366, 0.5389, 0.9128], ["O", 0.9965, 0.5453, 0.9595], ["O", 0.7041, 0.382, 0.6266], ["O", 0.2842, 0.6156, 0.6282], ["O", 0.1397, 0.0654, 0.716], ["Si", 0.7173, 0.4013, 0.6594], ["Ti", 0.1473, 0.9697, 0.654], ["O", 0.9803, 0.8565, 0.678], ["Ti", 0.6892, 0.1643, 0.9412], ["O", 0.5473, 0.6392, 0.9109], ["Ti", 0.9646, 0.9177, 0.7188], ["O", 0.8491, 0.1732, 0.6249], ["O", 0.6097, 0.5095, 0.8649], ["O", 0.3911, 0.258, 0.7732], ["O", 0.8199, 0.3692, 0.6807], ["O", 0.5203, 0.0245, 0.9644], ["O", 0.6318, 0.6848, 0.7739], ["O", 0.0122, 0.3805, 0.8662], ["N", 0.0222, 0.5886, 0.7191], ["O", 0.4995, 0.4702, 0.9622], ["Ti", 0.4629, 0.64, 0.6525], ["O", 0.5726, 0.2853, 0.6749], ["Ti", 0.6318, 0.6311, 0.9435], ["Ti", 0.7569, 0.4831, 0.8702], ["O", 0.891, 0.5641, 0.8999], ["O", 0.1811, 0.462, 0.8125], ["O", 0.6693, 0.3207, 0.9607]]}, "definitions": "The barrier for holes is the channel's valence edge less the insulator's, and that for electrons is the insulator's conduction edge less the channel's. By our own rule, the glass's valence edge passes over one filled level for every 20 anions, which in oxides usually puts it 0.2 to 0.7 eV under the highest, and with nitrogen can put it further. Its conduction edge passes over up to as many empty levels that are spread over fewer than ten atoms.", "notes_on_the_results": {"known_limit": "Against 12 measured cases on GaN and SiC, ten of this method's conduction edges were within about 0.8 eV, as often high as low. MgO's was about 3 eV too low, and that of an oxide of Al and Ti 1.5 eV too high. So a change in the barrier for electrons between insulators was no better than predicting none. "}, "run_times": ["r²SCAN and HSE06 on the channel's crystal (4 atoms): 11 s on 16 vCPUs (Intel Xeon).", "melt, quench and vibrations of the glass with PET-MAD, 6 runs (102 atoms): 1,655 to 2,467 s each on 4 vCPUs (AMD EPYC).", "r²SCAN relaxation of the glass in the DFT code, 6 runs (102 atoms): 143 to 379 s each on 16 vCPUs (AMD EPYC, Intel Xeon).", "levels of the glass in the DFT code, once with HSE06 and twice with dielectric-dependent PBE0, 6 runs (102 atoms): 258 to 703 s each on 16 vCPUs (AMD EPYC, Intel Xeon).", "melt and quench of the insulator on the channel with PET-MAD, 10 runs (290 atoms): 901 to 2,071 s each on 16 vCPUs (AMD EPYC, Intel Xeon).", "r²SCAN relaxation of the stack in the DFT code, 10 runs (380 atoms): 364 to 764 s each on 16 vCPUs (AMD EPYC)."]}